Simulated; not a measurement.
{"material": "amorphous SiO₂/largely crystalline HfO₂ with an oxide layer of 50% Ga and 50% Tc", "family": "dipole layers between amorphous silica and largely crystalline hafnia", "design": {"dopant": "Ga", "codopant": "Tc", "share": 50}, "added_cations_1e14_per_cm2": {"Ga": 3.63, "Tc": 3.63}, "method": "Learned potentials made this structure. NEP89 quenched the two films, and PET-MAD relaxed them, and then, with every mass set to 25 u, melted the middle of the stack at 5000 K, held it at 3200 K for 4.5 ps, cooled it to 1400 K in 9 ps and then to 100 K, and relaxed it. r²SCAN at 500 eV (PAW, Γ point, dipole correction) then relaxed it for up to 12 steps, towards 0.12 eV/Å. Atoms tagged 0 stayed where the potentials put them, and those tagged 2 moved as one body. The undoped stacks' and crystalline oxides' values were calculated beforehand in the DFT code, with the same PAW files. A threshold shift is the vacuum step of a blank, which is the same stack with a layer of HfO₂, less this stack's. In trials with Tc alone, no chain of bonds joined the silica to the hafnia in 8 of 11 cells. The shift of such a cell is that of two separate faces with the oxide between them, and not of a bonded gate stack.", "check_against_measurements": "This method missed its check: for six elements, differences between mean shifts were 0.32 V off, where 0.25 was allowed and predicting no change gives 0.44. That supports a large change's direction, and not its size. The other quantities are unchecked. No measured shift was compared for Ga. No measured shift was compared for Tc.", "limits": "There is no silicon channel, gate metal or fixed charge, and the layer was put at the interface by hand. The potentials have no explicit long-range electrostatics. PET-MAD's energies favour large dipoles more than r²SCAN's do, so it probably exaggerates differences between layers. The slab's free faces can set its gap. The melt's height is fixed by an assumed volume for each oxide, which the added thickness mostly repeats.", "note": "This is one small glass. Its step scatters from glass to glass by 0.6 to 1.2 V, depending on the layer, so only the mean of many is a prediction. A state's shares are as the DFT code divides it among the atoms, and another division would give other shares.", "zero_of_the_shifts": "The blank only adds HfO₂ to HfO₂, which should shift nothing, yet its vacuum step lies 0.26 ± 0.05 V from that of the stack with no layer, for an unknown cause. So the zero of these shifts is unsure by about that much, and those from the blank were mostly more negative than the measured ones. This layer's mean shift is negative from the blank and positive from the stack with no layer, so the calculation doesn't show which way it moves a threshold.", "threshold_shift_of_all_cells_V": {"mean": -0.066, "standard_error": 0.079, "cells": 108, "mean_from_the_stack_with_no_layer": 0.228}, "r2SCAN": {"vacuum_step_hafnia_less_silica_eV": -1.597, "slab_gap_eV": 1.143, "highest_filled_state_shares": {"O": 0.94, "Si": 0.0, "Hf": 0.05, "Tc": 0.0, "Ga": 0.01}, "lowest_empty_state_shares": {"O": 0.46, "Si": 0.0, "Hf": 0.03, "Tc": 0.51, "Ga": 0.0}, "threshold_shift_V": 0.621, "largest_force_left_eV_per_angstrom": 0.048, "dopants": {"Ga": {"effective_coordination_number": 4.67, "oxygen_bond_angstrom": 1.905, "share_of_its_oxygens_on_Si": 0.0, "share_of_its_oxygens_on_Hf": 0.89}, "Tc": {"effective_coordination_number": 4.23, "oxygen_bond_angstrom": 1.759, "share_of_its_oxygens_on_Si": 0.0, "share_of_its_oxygens_on_Hf": 0.63}}, "Si_O_Si_bridges": 47, "oxygens_on_one_Si": 2, "O_O_bonds": 0}, "structure_from_the_learned_potentials": {"cell_angstrom": [10.5, 10.5, 31.0], "elements": "O O O O O O Si O Si Si Si O O O O O Si Si Si O O O O O O Si Si Si O O O Si O O O O Si O O O O Si O O O O Si Si O O Si Si O O Si O O O O O Si Si Si Si O O O Si O O O Si O O Hf O O Hf O Hf O O O Hf O Hf O O O O Hf O Hf Hf Hf Hf O O O O O O Hf O O O Hf O Hf O O O O Hf O O Hf Hf O O O Hf O O Hf O Hf O O O Hf Hf O O O Hf Hf O O O O Hf O O O O O O O O Tc O Tc Ga O O Ga O Tc O O O O Tc O Ga O Ga O O O O", "tags": "1011100110110100010100100110001000010111100100001000111100111110010101012111221222212211122121112112112221111211222212122112211221112212211122211111111111111111111111111111", "positions_angstrom": [[7.672, 2.628, 9.994], [5.072, 6.774, 6.716], [5.879, 5.733, 9.928], [7.865, 4.495, 11.843], [0.518, 8.375, 12.219], [7.881, 7.636, 6.379], [1.552, 8.604, 6.722], [5.913, 8.103, 11.238], [4.324, 5.278, 9.933], [4.148, 9.952, 6.554], [8.631, 0.416, 11.985], [3.592, 6.324, 10.907], [2.979, 3.093, 6.623], [3.607, 2.025, 12.624], [3.766, 5.393, 8.446], [9.77, 1.144, 8.811], [4.413, 2.364, 6.855], [5.361, 8.454, 12.755], [8.202, 1.289, 9.215], [4.037, 3.801, 10.547], [1.189, 4.68, 8.205], [5.832, 3.13, 6.547], [2.236, 10.307, 12.4], [2.469, 7.542, 7.586], [9.342, 5.638, 5.658], [0.708, 6.818, 11.85], [3.67, 0.473, 12.103], [9.357, 4.074, 6.105], [6.7, 7.83, 8.571], [0.802, 9.751, 7.585], [0.968, 6.599, 10.233], [0.252, 5.694, 9.066], [4.373, 0.968, 6.007], [9.897, 6.681, 8.066], [2.63, 5.498, 6.123], [8.102, 6.848, 10.568], [3.447, 0.871, 9.008], [8.211, 1.908, 12.444], [0.874, 9.786, 10.087], [5.903, 2.914, 12.087], [9.865, 6.047, 12.276], [7.42, 2.819, 6.827], [1.883, 1.278, 8.825], [4.042, 4.692, 12.978], [0.444, 3.66, 6.017], [4.423, 2.023, 8.443], [1.805, 4.212, 6.748], [0.62, 0.262, 8.824], [8.175, 9.848, 13.065], [3.784, 10.035, 8.147], [9.432, 7.019, 6.526], [6.34, 7.835, 6.993], [4.815, 10.008, 12.732], [9.686, 4.822, 9.936], [6.61, 7.19, 10.079], [1.86, 6.199, 12.801], [8.34, 2.939, 5.419], [7.462, 1.465, 7.76], [4.147, 7.437, 13.144], [3.889, 0.556, 10.51], [4.37, 3.357, 12.089], [8.849, 5.531, 11.139], [3.439, 6.147, 12.512], [3.541, 6.37, 7.171], [8.438, 3.956, 7.503], [8.057, 0.16, 10.424], [2.795, 9.296, 5.849], [7.41, 2.986, 11.563], [5.598, 9.187, 6.429], [10.249, 0.452, 12.036], [0.24, 7.899, 5.982], [0.863, 9.853, 11.698], [7.766, 3.109, 23.563], [6.516, 1.38, 21.616], [4.941, 4.689, 20.47], [7.061, 8.416, 19.81], [7.766, 10.11, 23.564], [3.928, 1.355, 24.06], [6.527, 0.491, 18.622], [1.262, 6.604, 25.156], [7.81, 1.357, 25.52], [10.294, 6.606, 23.762], [10.293, 3.106, 23.764], [7.223, 9.884, 21.521], [2.557, 4.855, 25.532], [1.263, 3.104, 25.156], [1.07, 8.58, 21.848], [4.598, 1.807, 17.854], [0.031, 6.646, 20.684], [7.81, 4.856, 25.519], [6.517, 3.104, 25.15], [6.562, 1.734, 15.853], [9.18, 4.855, 24.048], [2.24, 3.033, 21.441], [5.094, 1.393, 20.124], [10.181, 8.611, 20.243], [0.116, 1.354, 25.576], [4.175, 8.578, 18.469], [8.405, 5.854, 19.748], [5.37, 1.354, 25.581], [2.086, 0.813, 17.306], [8.786, 10.295, 19.975], [1.263, 10.104, 25.156], [0.116, 4.856, 25.578], [2.516, 6.608, 23.574], [9.01, 1.512, 21.938], [10.17, 1.388, 20.279], [1.106, 1.326, 21.8], [2.454, 9.42, 18.362], [10.292, 10.104, 23.765], [9.12, 3.194, 20.003], [3.7, 1.405, 21.918], [5.041, 10.104, 23.768], [6.516, 6.603, 25.149], [2.557, 1.358, 25.533], [5.369, 8.353, 25.581], [7.604, 3.107, 21.484], [9.18, 1.355, 24.048], [7.222, 9.692, 16.673], [2.515, 3.109, 23.573], [7.767, 6.608, 23.563], [7.265, 6.731, 21.478], [8.926, 4.81, 21.957], [2.558, 8.357, 25.53], [3.929, 8.354, 24.059], [1.101, 9.272, 16.697], [2.022, 6.811, 21.366], [5.37, 4.854, 25.581], [7.809, 8.356, 25.518], [6.38, 4.83, 21.861], [2.363, 10.214, 21.463], [7.958, 8.997, 14.839], [0.115, 8.353, 25.578], [5.041, 3.104, 23.768], [8.821, 8.323, 21.83], [6.517, 10.103, 25.15], [9.18, 8.354, 24.048], [3.518, 4.852, 21.897], [2.874, 5.656, 19.438], [3.519, 8.239, 21.502], [5.041, 6.604, 23.767], [3.928, 4.854, 24.06], [2.515, 10.11, 23.574], [0.957, 4.629, 21.326], [0.215, 4.804, 18.713], [0.882, 10.228, 19.822], [4.675, 10.253, 16.089], [3.83, 6.086, 16.958], [1.63, 7.904, 19.392], [1.155, 6.461, 16.961], [0.342, 0.683, 16.451], [6.381, 8.215, 13.977], [2.454, 5.552, 17.724], [5.02, 8.303, 20.09], [9.192, 7.617, 15.415], [2.43, 3.857, 17.356], [2.671, 2.152, 18.472], [5.516, 6.506, 20.133], [9.874, 4.972, 20.169], [5.319, 10.009, 20.732], [3.222, 0.409, 19.607], [6.216, 3.202, 19.912], [6.241, 8.228, 22.183], [5.754, 0.736, 16.923], [3.666, 3.067, 19.9], [10.342, 7.884, 16.748], [9.961, 1.269, 17.804], [7.803, 9.41, 18.451], [0.703, 1.934, 15.41], [9.63, 10.324, 15.536], [9.435, 8.347, 18.289], [1.243, 2.533, 19.598]]}, "structure_after_r2SCAN": {"cell_angstrom": [10.5, 10.5, 31.0], "elements": "O O O O O O Si O Si Si Si O O O O O Si Si Si O O O O O O Si Si Si O O O Si O O O O Si O O O O Si O O O O Si Si O O Si Si O O Si O O O O O Si Si Si Si O O O Si O O O Si O O Hf O O Hf O Hf O O O Hf O Hf O O O O Hf O Hf Hf Hf Hf O O O O O O Hf O O O Hf O Hf O O O O Hf O O Hf Hf O O O Hf O O Hf O Hf O O O Hf Hf O O O Hf Hf O O O O Hf O O O O O O O O Tc O Tc Ga O O Ga O Tc O O O O Tc O Ga O Ga O O O O", "tags": "1011100110110100010100100110001000010111100100001000111100111110010101012111221222212211122121112112112221111211222212122112211221112212211122211111111111111111111111111111", "positions_angstrom": [[7.67, 2.624, 9.994], [5.072, 6.774, 6.716], [5.885, 5.689, 9.907], [7.86, 4.482, 11.845], [0.605, 8.314, 12.229], [7.881, 7.636, 6.379], [1.552, 8.604, 6.722], [5.812, 8.059, 11.174], [4.334, 5.228, 9.92], [4.148, 9.952, 6.554], [8.578, 0.374, 11.925], [3.577, 6.247, 10.898], [2.979, 3.093, 6.623], [3.624, 1.994, 12.638], [3.766, 5.393, 8.446], [9.77, 1.144, 8.811], [4.413, 2.364, 6.855], [5.266, 8.388, 12.689], [8.202, 1.289, 9.215], [4.071, 3.748, 10.541], [1.189, 4.68, 8.205], [5.832, 3.13, 6.547], [2.199, 10.33, 12.402], [2.469, 7.542, 7.586], [9.342, 5.638, 5.658], [0.71, 6.756, 11.847], [3.65, 0.451, 12.098], [9.357, 4.074, 6.105], [6.7, 7.83, 8.571], [0.802, 9.751, 7.585], [0.977, 6.576, 10.234], [0.252, 5.694, 9.066], [4.373, 0.968, 6.007], [9.897, 6.681, 8.066], [2.63, 5.498, 6.123], [8.066, 6.851, 10.588], [3.447, 0.871, 9.008], [8.244, 1.881, 12.407], [0.853, 9.788, 10.094], [5.923, 2.867, 12.107], [9.835, 6.047, 12.266], [7.42, 2.819, 6.827], [1.883, 1.278, 8.825], [4.067, 4.654, 12.974], [0.444, 3.66, 6.017], [4.423, 2.023, 8.443], [1.805, 4.212, 6.748], [0.62, 0.262, 8.824], [7.952, 9.784, 12.879], [3.784, 10.035, 8.147], [9.432, 7.019, 6.526], [6.34, 7.835, 6.993], [4.774, 9.953, 12.705], [9.669, 4.831, 9.928], [6.581, 7.162, 10.057], [1.825, 6.045, 12.777], [8.34, 2.939, 5.419], [7.462, 1.465, 7.76], [4.011, 7.428, 13.098], [3.872, 0.548, 10.511], [4.392, 3.316, 12.087], [8.825, 5.529, 11.128], [3.406, 6.075, 12.495], [3.541, 6.37, 7.171], [8.438, 3.956, 7.503], [8.032, 0.137, 10.37], [2.795, 9.296, 5.849], [7.421, 2.972, 11.563], [5.598, 9.187, 6.429], [10.182, 0.32, 12.096], [0.24, 7.899, 5.982], [0.852, 9.806, 11.701], [7.726, 3.121, 23.115], [6.479, 1.391, 21.187], [4.903, 4.712, 20.019], [7.01, 8.437, 19.39], [7.725, 10.122, 23.116], [3.887, 1.368, 23.612], [6.447, 0.527, 18.231], [1.222, 6.617, 24.708], [7.769, 1.37, 25.072], [10.254, 6.619, 23.314], [10.253, 3.118, 23.316], [7.156, 9.883, 21.101], [2.516, 4.867, 25.084], [1.222, 3.117, 24.708], [1.055, 8.584, 21.422], [4.546, 1.89, 17.339], [0.006, 6.637, 20.301], [7.769, 4.869, 25.071], [6.476, 3.116, 24.702], [6.611, 1.727, 15.464], [9.139, 4.868, 23.6], [2.205, 3.044, 21.004], [5.057, 1.405, 19.71], [10.162, 8.6, 19.834], [0.076, 1.367, 25.128], [4.123, 8.589, 18.012], [8.404, 5.899, 19.259], [5.329, 1.366, 25.133], [2.029, 0.826, 16.858], [8.744, 10.3, 19.567], [1.222, 10.116, 24.708], [0.075, 4.868, 25.13], [2.475, 6.621, 23.126], [8.988, 1.57, 21.476], [10.152, 1.384, 19.827], [1.08, 1.331, 21.351], [2.404, 9.423, 17.917], [10.252, 10.117, 23.317], [9.106, 3.243, 19.552], [3.663, 1.422, 21.472], [5.0, 10.117, 23.32], [6.476, 6.616, 24.701], [2.516, 1.37, 25.085], [5.329, 8.366, 25.133], [7.562, 3.126, 21.045], [9.139, 1.368, 23.6], [7.191, 9.706, 16.341], [2.474, 3.122, 23.125], [7.726, 6.621, 23.115], [7.233, 6.728, 21.043], [8.845, 4.869, 21.489], [2.517, 8.37, 25.082], [3.888, 8.367, 23.611], [1.062, 9.258, 16.282], [2.004, 6.796, 20.943], [5.329, 4.867, 25.133], [7.768, 8.369, 25.07], [6.314, 4.843, 21.424], [2.339, 10.217, 21.024], [7.886, 8.868, 14.605], [0.075, 8.366, 25.13], [5.0, 3.117, 23.32], [8.778, 8.324, 21.385], [6.476, 10.116, 24.702], [9.14, 8.367, 23.6], [3.471, 4.87, 21.447], [2.849, 5.646, 19.024], [3.489, 8.225, 21.032], [5.0, 6.616, 23.319], [3.887, 4.867, 23.612], [2.474, 10.123, 23.126], [0.892, 4.598, 20.881], [0.252, 4.889, 18.285], [0.856, 10.222, 19.404], [4.713, 10.272, 15.664], [3.798, 6.08, 16.557], [1.579, 7.896, 18.941], [1.145, 6.437, 16.469], [0.273, 0.656, 16.044], [6.297, 8.031, 13.869], [2.413, 5.55, 17.305], [4.99, 8.312, 19.618], [9.161, 7.5, 15.084], [2.395, 3.858, 16.929], [2.634, 2.16, 18.03], [5.495, 6.513, 19.662], [9.831, 4.986, 19.715], [5.248, 10.012, 20.321], [3.188, 0.433, 19.142], [6.191, 3.216, 19.476], [6.205, 8.216, 21.757], [5.726, 0.793, 16.529], [3.639, 3.073, 19.465], [10.336, 7.844, 16.363], [9.893, 1.197, 17.426], [7.804, 9.423, 18.069], [0.562, 1.938, 15.024], [9.568, 10.274, 15.152], [9.418, 8.345, 17.892], [1.204, 2.537, 19.146]]}, "run_times": ["melt and quench of 2 cells with the learned potential PET-MAD, 64 runs (172 atoms): 3,094 to 6,171 s each on 4 vCPUs (AMD EPYC, Intel Xeon).", "r²SCAN relaxation, 128 runs (172 atoms): 133 to 1,219 s each on 16 vCPUs (AMD EPYC, Intel Xeon).", "HSE06 single point, 4 runs (172 atoms): 680 to 1,584 s each on 16 vCPUs (AMD EPYC, Intel Xeon)."]}